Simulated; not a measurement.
{"formula": "CdAl4Sb4S", "space_group": "R3m", "property": "surface energy and band edges", "of": {"face": "(0 1 -1 2)", "terminations": ["Sb, with Cd at 0.39 Å beneath it as cut", "Al, with S at 0.32 Å beneath it as cut"]}, "method": {"name": "r²SCAN+rVV10 on a slab", "program": "dft"}, "notes": ["The cut breaks 5.2 Al–Sb (2.65 Å) and 2.6 Cd–S (2.65 Å) bonds per nm², for the two new faces together.", "The slab's two sides differ, so its energy and stress are their means, and any pair of numbers is in the order of the terminations.", "The slab is bare and stoichiometric. A learned potential (PET-OMat) chose its cut.", "The values leave out spin–orbit coupling.", "The remaining notes are on the crystal's structure and ground state.", "Without spin–orbit coupling, a narrow gap in r²SCAN+rVV10 of a compound of Sb, Te, Hg or Tl can be too wide as well as too narrow.", "With spin–orbit coupling a gap in r²SCAN+rVV10 is usually too narrow, so it needn't be nearer the real one than the gap without."], "caution": "Some of these results are doubtful; see the notes after them.", "values": {"mean_surface_energy_J_per_m2": null, "ionisation_energy_eV": null, "electron_affinity_eV": null}, "structure": {"cell": {"a": 4.325, "c": 52.529}, "sites": [["Cd", "3a", 0, 0, 0], ["Al", "3a", 0, 0, 0.1961], ["Al", "3a", 0, 0, 0.3936], ["Al", "3a", 0, 0, 0.5973], ["Al", "3a", 0, 0, 0.7948], ["Sb", "3a", 0, 0, 0.1452], ["Sb", "3a", 0, 0, 0.5465], ["Sb", "3a", 0, 0, 0.744], ["Sb", "3a", 0, 0, 0.9475], ["S", "3a", 0, 0, 0.3504]], "relaxed_in": "r²SCAN+rVV10", "starting_structure": "a calculated one, made by putting other elements into a structure from the Materials Project or the Crystallography Open Database and relaxing it with the learned potential PET-OMat", "slab": {"atoms": 50, "thickness_A": 18.5, "surface_cell": {"a": 4.32, "b": 17.69, "gamma": 90.0}}}, "ground_state": {"method": "r²SCAN+rVV10", "program": "dft", "energy_above_hull_meV_per_atom": 16, "magnetic_order": "none"}, "notes_on_the_results": {"notes": ["As cut, the slab seems to have an electric field inside, from a polar cut or from charge that passes between its sides, and it wasn't relaxed. Another termination of this face needn't have one. Such a field tilts a slab's levels, and makes its energy depend on its thickness. So its figures are unreliable, and none is given as a value."], "on_the_method": {"known_error": "None applies, since it gives no value."}}, "run_times": {"this_property": ["The learned potential PET-OMat, first guess at the structure, which DFT may not use (10 atoms): 13 s on 4 vCPUs (AMD EPYC).", "The learned potential PET-OMat, screening and relaxations of candidate slabs, 5 runs (at most 128 atoms): from 34 s (1 face) to 5.0 min (14 faces) on 16 vCPUs (AMD EPYC), summing to 10 min.", "r²SCAN+rVV10 relaxation in a fixed cell, 5 runs (cell with vacuum): from 48 s (50 atoms, 6 k-points, 5 steps) to 5.6 min (100 atoms, 6 k-points, 7 steps) on 16 vCPUs (AMD EPYC), summing to 14 min.", "r²SCAN+rVV10 relaxation in a fixed cell (80 atoms, 6 k-points, cell with vacuum, 5 steps): 6 s on one H100 GPU.", "r²SCAN+rVV10 relaxation in a fixed cell (160 atoms, 9 k-points, cell with vacuum, 6 steps): 7.0 min on 32 vCPUs (AMD EPYC).", "r²SCAN+rVV10 single point, 29 runs: from 19 s (20 atoms, 72 k-points) to 14 min (160 atoms, 7 k-points, cell with vacuum) on 16 vCPUs, summing to 84 min.", "r²SCAN+rVV10 single point, 5 runs: from 22 s (10 atoms, 112 k-points) to 77 s (20 atoms, 56 k-points) on 4 vCPUs, summing to 3.7 min.", "r²SCAN+rVV10 single point, 2 runs: 4 s (20 atoms, 112 k-points) and 4 s (40 atoms, 28 k-points, cell with vacuum) on one H100 GPU.", "r²SCAN+rVV10 single point with band energies (80 atoms, 8 k-points, bands at 17 k-points, cell with vacuum): 8 s on one H100 GPU.", "r²SCAN+rVV10 single point with band energies, 2 runs (10 atoms, bands at 1 k-point): 5 s (100 k-points) and 11 s (64 k-points) on 4 vCPUs (AMD EPYC).", "r²SCAN+rVV10 single point with band energies, 2 runs (bands at 15 k-points, cell with vacuum): 4.1 min (80 atoms, 7 k-points) and 19 min (160 atoms, 13 k-points) on 16 vCPUs (AMD EPYC).", "HSE06 single point (10 atoms, 64 k-points): 20 s on 16 vCPUs (AMD EPYC).", "HSE06 single point, 2 runs (50 atoms, cell with vacuum): 15 min (3 k-points) and 37 min (4 k-points) on 16 vCPUs (AMD EPYC).", "HSE06 single point, out of memory (100 atoms, 5 k-points, cell with vacuum): 23 s on 16 vCPUs (AMD EPYC).", "Together these used 53 vCPU-hours and 23 s of an H100.", "These runs were for 8 cuts of its faces together."]}}